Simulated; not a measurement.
{"material": "amorphous SiO₂/largely crystalline HfO₂ with an oxide layer of 50% Dy and 50% V", "family": "dipole layers between amorphous silica and largely crystalline hafnia", "design": {"dopant": "Dy", "codopant": "V", "share": 50}, "added_cations_1e14_per_cm2": {"Dy": 3.63, "V": 3.63}, "method": "Learned potentials made this structure. NEP89 quenched the two films, and PET-MAD relaxed them, and then, with every mass set to 25 u, melted the middle of the stack at 5000 K, held it at 3200 K for 4.5 ps, cooled it to 1400 K in 9 ps and then to 100 K, and relaxed it. r²SCAN in our DFT code at 500 eV (PAW, Γ point, dipole correction) then relaxed it for up to 12 steps, towards 0.12 eV/Å. Atoms tagged 0 stayed where the potentials put them, and those tagged 2 moved as one body. The undoped stacks' and crystalline oxides' values were calculated beforehand in our DFT code, with the same PAW files. A threshold shift is the vacuum step of a blank, which is the same stack with a layer of HfO₂, less this stack's. The learned potential is poor for open 4f shells, so it melted Y in place of Dy, and only the DFT relaxation tells the two apart. There Dy is trivalent, with its 4f electrons held in the core, so their levels are left out of the gap.", "check_against_measurements": "This method missed its check: for six elements, differences between mean shifts were 0.32 V off, where 0.25 was allowed and predicting no change gives 0.44. That supports a large change's direction, and not its size. The other quantities are unchecked. Measured with Dy alone, in other stacks: about −0.25 V from a 1 nm cap, of which an unknown share reached the interface (Van Elshocht et al., Journal of Vacuum Science and Technology B 27, 209, 2009). No measured shift was compared for V.", "limits": "There is no silicon channel, gate metal or fixed charge, and the layer was put at the interface by hand. The potentials have no explicit long-range electrostatics. PET-MAD's energies favour large dipoles more than r²SCAN's do, so it probably exaggerates differences between layers. The slab's free faces can set its gap. The melt's height is fixed by an assumed volume for each oxide, which the added thickness mostly repeats.", "note": "This is one small glass. Its step scatters from glass to glass by 0.6 to 1.2 V, depending on the layer, so only the mean of many is a prediction. A state's shares are as our DFT code divides it among the atoms, and another division would give other shares.", "caution": "Some of these results are doubtful; see the notes after them.", "zero_of_the_shifts": "The blank only adds HfO₂ to HfO₂, which should shift nothing, yet its vacuum step lies 0.26 ± 0.05 V from that of the stack with no layer, for an unknown cause. So the zero of these shifts is unsure by about that much, and those from the blank were mostly more negative than the measured ones.", "threshold_shift_of_all_cells_V": {"mean": -0.297, "standard_error": 0.083, "cells": 126, "mean_from_the_stack_with_no_layer": -0.037}, "r2SCAN": {"vacuum_step_hafnia_less_silica_eV": -1.075, "slab_gap_eV": 2.025, "highest_filled_state_shares": {"Si": 0.0, "O": 0.95, "Hf": 0.04, "Dy": 0.0, "V": 0.0}, "lowest_empty_state_shares": {"Si": 0.01, "O": 0.27, "Hf": 0.03, "Dy": 0.0, "V": 0.69}, "threshold_shift_V": -0.842, "largest_force_left_eV_per_angstrom": 0.057, "dopants": {"Dy": {"effective_coordination_number": 5.81, "oxygen_bond_angstrom": 2.302, "share_of_its_oxygens_on_Si": 0.19, "share_of_its_oxygens_on_Hf": 0.67}, "V": {"effective_coordination_number": 3.99, "oxygen_bond_angstrom": 1.733, "share_of_its_oxygens_on_Si": 0.29, "share_of_its_oxygens_on_Hf": 0.53}}, "Si_O_Si_bridges": 41, "oxygens_on_one_Si": 14, "O_O_bonds": 0}, "structure_from_the_learned_potentials": {"cell_angstrom": [10.5, 10.5, 30.0], "elements": "Si Si O O Si O Si O O O O O Si O O O Si O O O O Si O O Si O O O O O Si O O O O O O Si O O Si O O O Si O O O O O O Si O Si O O O Si O Si Si O Si Si Si Si Si O Si O Si O O O O Hf O Hf O O Hf O O Hf Hf Hf O Hf Hf O Hf O O O O O O O O Hf Hf O O O Hf Hf O Hf O O O O O Hf O O Hf Hf O O O Hf O O O O O Hf O O O Hf Hf O O O O Hf Hf Hf O O O O O O Dy V V Dy O O O O O O V O O V Dy O O Dy O O O O", "tags": "111011001010100101001111001110011000111011100111001000000111101000000110222122221111121121111222212122212212221121122211112111211122212211212121111111111111111111111111", "positions_angstrom": [[9.209, 8.973, 11.163], [1.313, 4.732, 19.175], [9.42, 7.77, 10.126], [8.092, 8.083, 7.912], [0.298, 3.041, 9.19], [7.746, 8.905, 11.89], [3.524, 4.917, 7.937], [3.116, 3.634, 6.993], [10.39, 8.874, 12.226], [4.098, 6.416, 5.445], [3.207, 3.871, 11.546], [0.769, 2.7, 6.016], [0.093, 8.458, 13.762], [2.774, 8.664, 6.415], [2.64, 6.227, 7.578], [7.748, 1.84, 9.72], [5.498, 5.743, 6.078], [0.896, 4.396, 9.86], [1.29, 6.825, 5.49], [4.812, 10.078, 6.009], [1.317, 7.415, 13.856], [4.82, 3.908, 11.888], [10.146, 5.518, 13.202], [3.527, 0.433, 11.125], [6.309, 0.128, 6.204], [5.06, 5.32, 7.584], [5.478, 9.376, 10.348], [1.785, 6.06, 11.578], [3.4, 4.976, 9.505], [6.863, 2.955, 7.647], [2.055, 2.389, 6.972], [5.174, 1.516, 9.474], [1.463, 3.737, 17.857], [10.346, 6.828, 7.831], [1.585, 2.335, 8.53], [8.13, 5.674, 8.925], [8.302, 2.154, 12.154], [8.866, 1.49, 10.785], [5.64, 8.177, 12.86], [6.619, 6.899, 6.021], [1.212, 5.963, 13.114], [10.235, 2.248, 10.44], [6.594, 6.936, 10.634], [3.594, 10.123, 8.444], [2.75, 7.057, 6.184], [8.287, 4.33, 17.052], [5.912, 4.441, 10.75], [9.244, 10.447, 10.559], [6.418, 1.572, 5.444], [9.166, 7.465, 5.59], [10.451, 3.022, 13.084], [3.431, 10.082, 6.838], [10.021, 4.987, 6.079], [7.791, 7.989, 6.304], [2.642, 0.963, 6.474], [6.151, 4.342, 5.47], [6.517, 0.387, 7.789], [2.264, 4.835, 10.635], [0.536, 9.862, 14.504], [4.445, 0.071, 9.812], [3.779, 1.272, 12.512], [9.66, 3.036, 7.999], [7.21, 5.446, 10.375], [9.029, 7.041, 8.751], [10.364, 6.546, 6.22], [6.956, 3.012, 6.014], [6.589, 1.735, 8.674], [8.534, 3.008, 5.617], [9.867, 3.431, 6.425], [8.395, 4.828, 11.304], [6.23, 8.336, 11.397], [7.341, 9.453, 5.751], [5.988, 7.348, 24.55], [8.381, 9.097, 22.542], [3.181, 0.347, 24.497], [2.734, 2.204, 17.243], [5.659, 2.098, 22.739], [9.798, 0.344, 23.028], [5.988, 0.348, 24.55], [3.131, 9.098, 22.54], [8.135, 8.81, 20.458], [0.648, 10.134, 17.289], [4.259, 0.65, 20.78], [9.933, 3.277, 17.195], [8.002, 0.129, 17.562], [7.132, 9.097, 24.127], [4.488, 7.221, 20.882], [8.285, 1.945, 20.412], [4.546, 7.348, 23.023], [4.065, 8.535, 18.382], [2.91, 7.794, 19.773], [7.988, 4.139, 13.937], [5.373, 5.813, 18.348], [5.659, 5.597, 22.738], [3.13, 2.098, 22.541], [0.739, 0.344, 24.553], [3.13, 5.601, 22.541], [9.468, 1.75, 18.797], [8.429, 3.848, 24.502], [8.822, 5.505, 20.384], [1.884, 5.594, 24.128], [5.988, 3.848, 24.551], [0.409, 9.096, 22.74], [2.172, 6.105, 19.112], [7.133, 5.597, 24.128], [1.884, 2.095, 24.128], [4.249, 6.199, 15.773], [7.133, 2.096, 24.128], [0.738, 3.845, 24.556], [3.179, 3.847, 24.496], [4.581, 3.929, 20.895], [7.204, 6.981, 20.2], [8.38, 2.098, 22.543], [3.24, 2.42, 20.435], [2.011, 1.313, 19.035], [3.18, 7.348, 24.499], [9.796, 7.345, 23.028], [4.547, 3.848, 23.024], [1.484, 9.087, 19.985], [9.401, 3.666, 20.978], [4.223, 2.634, 18.565], [5.594, 5.617, 20.317], [0.408, 5.595, 22.741], [6.55, 9.222, 17.796], [9.598, 7.365, 20.901], [9.142, 9.436, 18.822], [0.408, 2.096, 22.743], [1.444, 3.136, 14.366], [4.045, 0.662, 16.695], [9.68, 0.438, 20.938], [0.74, 7.345, 24.553], [1.885, 9.094, 24.127], [9.796, 3.845, 23.029], [7.033, 7.041, 15.889], [8.429, 7.348, 24.502], [8.43, 0.346, 24.5], [5.013, 2.335, 12.281], [5.458, 7.466, 17.062], [4.548, 0.349, 23.025], [0.42, 0.046, 19.336], [5.659, 9.098, 22.737], [7.14, 0.131, 20.279], [8.38, 5.599, 22.543], [5.656, 4.036, 15.666], [10.215, 5.099, 18.945], [1.115, 1.78, 15.95], [6.294, 3.717, 17.736], [10.391, 0.182, 15.908], [4.876, 10.456, 15.321], [5.118, 0.161, 18.899], [4.911, 4.819, 13.256], [6.525, 0.261, 15.387], [8.934, 9.706, 15.968], [9.222, 7.803, 14.331], [7.172, 4.27, 19.856], [3.21, 3.413, 15.652], [8.951, 3.779, 12.655], [9.166, 1.542, 16.323], [1.756, 3.805, 20.405], [4.333, 4.736, 14.954], [7.146, 8.654, 14.376], [2.476, 1.876, 13.21], [6.8, 1.629, 18.203], [8.878, 5.684, 15.197], [4.344, 0.269, 13.714], [0.023, 4.24, 15.601], [4.887, 8.778, 15.514], [2.202, 4.956, 13.922]]}, "structure_after_r2SCAN": {"cell_angstrom": [10.5, 10.5, 30.0], "elements": "Si Si O O Si O Si O O O O O Si O O O Si O O O O Si O O Si O O O O O Si O O O O O O Si O O Si O O O Si O O O O O O Si O Si O O O Si O Si Si O Si Si Si Si Si O Si O Si O O O O Hf O Hf O O Hf O O Hf Hf Hf O Hf Hf O Hf O O O O O O O O Hf Hf O O O Hf Hf O Hf O O O O O Hf O O Hf Hf O O O Hf O O O O O Hf O O O Hf Hf O O O O Hf Hf Hf O O O O O O Dy V V Dy O O O O O O V O O V Dy O O Dy O O O O", "tags": "111011001010100101001111001110011000111011100111001000000111101000000110222122221111121121111222212122212212221121122211112111211122212211212121111111111111111111111111", "positions_angstrom": [[9.221, 8.935, 11.161], [1.457, 4.556, 19.177], [9.436, 7.727, 10.135], [8.092, 8.083, 7.912], [0.294, 3.017, 9.193], [7.772, 8.841, 11.905], [3.524, 4.917, 7.937], [3.116, 3.634, 6.993], [10.417, 8.863, 12.21], [4.098, 6.416, 5.445], [3.254, 3.772, 11.512], [0.769, 2.7, 6.016], [0.15, 8.377, 13.723], [2.774, 8.664, 6.415], [2.64, 6.227, 7.578], [7.748, 1.846, 9.722], [5.498, 5.743, 6.078], [0.897, 4.344, 9.906], [1.29, 6.825, 5.49], [4.812, 10.078, 6.009], [1.375, 7.338, 13.813], [4.865, 3.809, 11.866], [10.211, 5.416, 13.198], [3.568, 0.348, 11.132], [6.309, 0.128, 6.204], [5.06, 5.32, 7.584], [5.517, 9.324, 10.334], [1.855, 5.986, 11.589], [3.401, 4.956, 9.501], [6.863, 2.955, 7.647], [2.055, 2.389, 6.972], [5.185, 1.486, 9.483], [1.611, 3.596, 17.838], [10.346, 6.828, 7.831], [1.585, 2.335, 8.53], [8.13, 5.674, 8.925], [8.356, 2.055, 12.166], [8.868, 1.433, 10.761], [5.67, 8.115, 12.871], [6.619, 6.899, 6.021], [1.275, 5.869, 13.113], [10.244, 2.174, 10.417], [6.621, 6.871, 10.666], [3.594, 10.123, 8.444], [2.75, 7.057, 6.184], [8.404, 4.189, 17.073], [5.94, 4.374, 10.73], [9.201, 10.386, 10.502], [6.418, 1.572, 5.444], [9.166, 7.465, 5.59], [10.54, 2.93, 13.053], [3.431, 10.082, 6.838], [10.021, 4.987, 6.079], [7.791, 7.989, 6.304], [2.642, 0.963, 6.474], [6.151, 4.342, 5.47], [6.517, 0.387, 7.789], [2.296, 4.758, 10.641], [0.622, 9.763, 14.478], [4.475, 0.024, 9.808], [3.848, 1.168, 12.518], [9.66, 3.036, 7.999], [7.24, 5.389, 10.377], [9.029, 7.041, 8.751], [10.364, 6.546, 6.22], [6.956, 3.012, 6.014], [6.589, 1.735, 8.674], [8.534, 3.008, 5.617], [9.867, 3.431, 6.425], [8.419, 4.739, 11.306], [6.249, 8.283, 11.405], [7.341, 9.453, 5.751], [6.106, 7.114, 24.54], [8.498, 8.863, 22.533], [3.298, 0.113, 24.488], [2.845, 2.039, 17.236], [5.777, 1.864, 22.729], [9.915, 0.11, 23.018], [6.106, 0.114, 24.541], [3.249, 8.864, 22.531], [8.272, 8.59, 20.446], [0.781, 9.984, 17.264], [4.38, 0.43, 20.758], [10.051, 3.137, 17.218], [8.127, -0.064, 17.558], [7.25, 8.863, 24.118], [4.605, 7.004, 20.877], [8.418, 1.724, 20.414], [4.664, 7.114, 23.014], [4.192, 8.348, 18.395], [3.037, 7.632, 19.799], [8.106, 4.009, 13.96], [5.504, 5.62, 18.337], [5.777, 5.363, 22.728], [3.248, 1.864, 22.531], [0.856, 0.11, 24.544], [3.248, 5.367, 22.532], [9.596, 1.57, 18.793], [8.546, 3.614, 24.492], [8.928, 5.282, 20.388], [2.002, 5.36, 24.119], [6.106, 3.614, 24.542], [0.527, 8.862, 22.731], [2.295, 5.944, 19.137], [7.251, 5.363, 24.119], [2.001, 1.861, 24.118], [4.332, 6.027, 15.791], [7.251, 1.862, 24.119], [0.856, 3.611, 24.546], [3.297, 3.613, 24.487], [4.714, 3.7, 20.883], [7.316, 6.777, 20.208], [8.498, 1.864, 22.534], [3.373, 2.209, 20.423], [2.13, 1.141, 19.006], [3.298, 7.114, 24.49], [9.914, 7.111, 23.019], [4.665, 3.614, 23.014], [1.62, 8.94, 19.983], [9.514, 3.446, 20.97], [4.352, 2.427, 18.546], [5.707, 5.408, 20.306], [0.526, 5.361, 22.732], [6.68, 9.013, 17.771], [9.72, 7.142, 20.881], [9.28, 9.243, 18.804], [0.526, 1.862, 22.734], [1.52, 3.036, 14.366], [4.147, 0.483, 16.684], [9.802, 0.215, 20.925], [0.858, 7.111, 24.543], [2.003, 8.86, 24.118], [9.914, 3.611, 23.02], [7.122, 6.882, 15.866], [8.547, 7.114, 24.493], [8.547, 0.112, 24.491], [5.069, 2.238, 12.267], [5.557, 7.288, 17.066], [4.666, 0.115, 23.016], [0.54, -0.136, 19.305], [5.776, 8.864, 22.728], [7.27, -0.088, 20.236], [8.498, 5.365, 22.534], [5.791, 3.886, 15.649], [10.348, 4.878, 18.958], [1.218, 1.651, 15.951], [6.424, 3.528, 17.73], [10.502, 0.058, 15.902], [4.959, 10.291, 15.305], [5.245, -0.021, 18.868], [4.97, 4.694, 13.251], [6.61, 0.092, 15.372], [9.049, 9.561, 15.959], [9.295, 7.696, 14.294], [7.284, 4.065, 19.843], [3.321, 3.27, 15.634], [9.033, 3.681, 12.647], [9.271, 1.4, 16.33], [1.894, 3.607, 20.391], [4.449, 4.573, 14.964], [7.216, 8.518, 14.373], [2.551, 1.774, 13.219], [6.909, 1.433, 18.178], [8.975, 5.562, 15.212], [4.433, 0.157, 13.705], [0.111, 4.1, 15.612], [4.97, 8.614, 15.515], [2.249, 4.854, 13.928]]}, "notes_on_the_results": {"known_limit": "Where our DFT code holds a lanthanide's 4f shell in the core, it uses pslibrary's PAW files with an added f projector. That projector was set by agreement with VASP, so a repeat in VASP isn't wholly independent. "}, "run_times": ["melt and quench of 2 cells with the learned potential PET-MAD, 64 runs (168 atoms): 2,543 to 5,725 s each on 4 vCPUs (AMD EPYC, Intel Xeon).", "r²SCAN relaxation in our DFT code, 128 runs (168 atoms): 115 to 1,198 s each on 16 vCPUs (AMD EPYC, Intel Xeon).", "HSE06 single point in our DFT code, 4 runs (168 atoms): 693 to 1,513 s each on 16 vCPUs (AMD EPYC, Intel Xeon)."]}